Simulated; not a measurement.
{"formula": "BeZnGe2As4", "space_group": "I-42m", "property": "point defect", "of": {"defect": "Be on Ge's site"}, "method": {"name": "HSE06 supercell at one k-point, with the atoms held where r²SCAN left them after a search in PBEsol, and corrected for its size", "program": "VASP 6.6.1, with our DFT code for the band gap and the permittivities, our DFT code for the step to the valence-band top, and pydefect 0.10.1 for the correction", "known_error": "This sort of defect wasn't checked systematically, but donors' levels deeper than 0.1 eV were 0.3 eV from measured ones on average, and anion vacancies' 0.5 eV; those tests had no host whose gap r²SCAN closes. Any check of this hybrid's levels against measurement, here or in the notes, used r²SCAN's step from the supercell's highest filled level to the valence-band top. None was repeated with the hybrid's own step, which is used here. That step is calculated in our DFT code, and is taken to be the same in VASP."}, "notes": ["Charges from 0 to −2 were calculated, in a supercell of 48 atoms whose images lie 10.3 Å apart. There, at one mean-value k-point, away from Γ, VASP relaxed eight defect structures with PBEsol, and then, with r²SCAN, the best at each charge that the defect held. A relaxation stops, often at its first step in the second functional, once it is predicted to gain under 4 meV more in the first or 8 meV in the second, and that gain is counted. One that runs out of steps may have up to 50 meV left. The size correction (after Kumagai and Oba) uses a static permittivity of 12.9 to 13.2 by axis, from our DFT code's perturbation theory with r²SCAN. That functional gives this crystal a direct gap of only 0.35 eV, so the permittivity is a rough one, from a coarse k-mesh that avoids the points of high symmetry.", "Only the nearest neighbours are listed, so longer bonds may be left out."], "caution": "Some of these results are doubtful; see the notes after them.", "structure": {"cell": {"a": 5.536, "c": 10.987}, "sites": [["Be", "2a", 0, 0, 0], ["Zn", "2b", 0, 0, 0.5], ["Ge", "4d", 0, 0.5, 0.25], ["As", "8i", 0.2367, 0.2367, 0.1157]], "relaxed_in": "r²SCAN", "starting_structure": "a calculated one from the Alexandria database"}, "values": {"host_band_gap_eV": 0.46, "stable_charges": [0, -1, -2], "further_charges_may_be_stable": true, "transition_levels": [{"charges": "0/-1", "above_valence_band_eV": null, "below_conduction_band_eV": null}, {"charges": "-1/-2", "above_valence_band_eV": null, "below_conduction_band_eV": null}]}, "ground_state": {"method": "r²SCAN", "program": "our DFT code", "energy_above_hull_meV_per_atom": 15, "magnetic_order": "none"}, "notes_on_the_results": {"notes": ["VASP then ran HSE06 on two of the defect's structures and on the perfect cell, with the atoms held. Those are the states that were stable in r²SCAN or might become so, and the hybrid hasn't tested any other charge. The valence-band top is the perfect cell's highest level, moved by HSE06's own step from its k-point to the true top, and the gap of 0.5 eV is HSE06's by our DFT code. The step from the perfect cell's highest filled level to the valence-band top is 0.26 eV, by two HSE06 runs in our DFT code on r²SCAN's structures: the perfect supercell at its one k-point, and the crystal's own cell on a k-mesh. Having only one k-point shifts that level, usually downwards through the exact exchange, and counting the step from it cancels that error.", "A carrier is widely spread in the hybrid. In so small a cell its exchange with itself and the size correction then make its level too deep, so that isn't settled. In our tests such acceptors came out 0.15 to 0.35 eV deeper than measured.", "As the Fermi level rises through the gap, the defect's charge goes from 0 to −1, then −2. (0/−1) isn't settled: at a charge of 0, a further hole may well be held like the one before it, but this method can't show by how much. (−1/−2) isn't settled, and came out 0.40 eV above the valence-band top and 0.07 eV below the conduction-band bottom. It isn't known whether the defect can turn positive.", "Counting from the valence-band top, the study from r²SCAN's energies, in the same gap, has (0/−1) shallow, about 0.024 eV from the valence-band top by a hydrogen-like model; (−1/−2) shallow, about 0.097 eV from the valence-band top by a hydrogen-like model.", "At a charge of −2, it has 4 As at 2.29 Å, where Ge had 4 As at 2.45 Å. At a charge of −1, with one unpaired electron, it has 4 As at 2.28 Å, where Ge had 4 As at 2.45 Å.", "At a charge of −1 a carrier has a wide orbital, which in so small a cell gains up to 0.13 eV too much by exchange with itself, so it may be bound that much less.", "That near the conduction-band bottom, and at so high a charge, (−1/−2) may not lie in the gap at all, given the error of the correction for the cell's size.", "The remaining notes are on the crystal's structure and ground state.", "In r²SCAN, a gap as narrow as this crystal's is often half the real one, or less."]}, "run_times": {"this_property": ["Our DFT code, r²SCAN single point, 2 runs (8 atoms): 6 s (75 k-points) and 9 s (245 k-points) on 4 vCPUs (AMD EPYC).", "Our DFT code, r²SCAN single point with band energies, 4 runs (8 atoms, 147 k-points): from 8 s (bands at 7 k-points) to 17 s (bands at 90 k-points) on 4 vCPUs (AMD EPYC), summing to 41 s.", "Our DFT code, HSE06 single point with band energies, 2 runs (8 atoms, 5×5×5 k-mesh, bands at 3 k-points): 78 to 80 s each on 16 vCPUs (AMD EPYC).", "Our DFT code, r²SCAN DFPT permittivity and Born charges with their ground state (8 atoms, 75 k-points): 11 min on 4 vCPUs (AMD EPYC).", "Our DFT code, r²SCAN DFPT Γ-point phonons with their ground state (8 atoms, 75 k-points): 7.8 min on 16 vCPUs (AMD EPYC).", "pydefect, finite-size charge corrections, 8 runs: 2 to 3 s each on 4 vCPUs, summing to 22 s.", "Our DFT code, HSE06 single point of the perfect supercell for the step to the valence-band top (48 atoms, 1 k-point): 7 s on 16 vCPUs (Intel Xeon).", "Our DFT code, HSE06 single point with band edges for the step to the valence-band top (8 atoms, 125 k-points): 10 s on 16 vCPUs (Intel Xeon).", "Its runs, timed or not, include those on the perfect crystal, and the semilocal search for the defect's structures."]}}